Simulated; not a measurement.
{"formula": "CsMnCl3", "space_group": "R-3m", "property": "shifts of the vibrations at Γ with pressure", "method": {"name": "harmonic modes at Γ, from force constants by displacements in r²SCAN+U+rVV10, in cells with 2% less and more volume, with the shape and atoms relaxed, in the same magnetic order", "program": "The DFT code, with our own scripts for the modes and their slopes", "known_error": "We haven't tested a magnet's slopes against measurement, but in 14 insulators without moments, half of 62 measured slopes, all under 10 cm⁻¹ per GPa, were met within 0.4."}, "notes": ["A Grüneisen parameter is −d ln ν/d ln V, and a slope is that times the frequency over the bulk modulus, both at zero pressure and 0 K.", "Under 50 cm⁻¹ neither a Grüneisen parameter nor a slope counts as a value, since a small error in the forces can change them much.", "In our tests, two codes' Grüneisen parameters differed by up to 0.15 for lines above 170 cm⁻¹, and mostly by up to 0.4 for those from 90 to 150, and none under 90 was compared. For a line near 90 cm⁻¹ that pressure softens fast, they were −5.9 and −4.4.", "Polar modes are taken at their transverse frequencies.", "The remaining notes are on the crystal's structure and ground state.", "In our tests on five chlorides and bromides, the gap in r²SCAN with a U was up to 1.5 eV too narrow.", "r²SCAN+U+rVV10 can choose the wrong magnetic order, or give one to a crystal that really has none."], "values": {"highest_mode_slope_cm-1_per_GPa": 16.2, "highest_mode_gruneisen_parameter": 1.37, "least_gruneisen_parameter_of_modes_from_50_cm-1": 0.3, "modes": [{"frequency_cm-1": 45, "symmetry": "Eu", "allowed_in": "infrared", "gruneisen_parameter": null, "slope_cm-1_per_GPa": null, "kinetic_energy_and_motion": "Cs 56%, Cl 39%"}, {"frequency_cm-1": 48, "symmetry": "A2u", "allowed_in": "infrared", "gruneisen_parameter": null, "slope_cm-1_per_GPa": null, "kinetic_energy_and_motion": "Cs 99%"}, {"frequency_cm-1": 48, "symmetry": "A1g", "allowed_in": "Raman", "gruneisen_parameter": null, "slope_cm-1_per_GPa": null, "kinetic_energy_and_motion": "Cs 99%"}, {"frequency_cm-1": 52, "symmetry": "Eg", "allowed_in": "Raman", "gruneisen_parameter": 2.0, "slope_cm-1_per_GPa": 4.2, "kinetic_energy_and_motion": "Cs 93%"}, {"frequency_cm-1": 57, "symmetry": "A2u", "allowed_in": "infrared", "gruneisen_parameter": 3.3, "slope_cm-1_per_GPa": 7.6, "kinetic_energy_and_motion": "Cs 55%, Cl 26%, Mn 19%"}, {"frequency_cm-1": 65, "symmetry": "Eu", "allowed_in": "infrared", "gruneisen_parameter": 1.8, "slope_cm-1_per_GPa": 4.7, "kinetic_energy_and_motion": "Cl 51%, Cs 42%"}, {"frequency_cm-1": 72, "symmetry": "Eu", "allowed_in": "infrared", "gruneisen_parameter": 2.5, "slope_cm-1_per_GPa": 7.5, "kinetic_energy_and_motion": "Cs 53%, Cl 27%, Mn 20%"}, {"frequency_cm-1": 75, "symmetry": "A1u", "allowed_in": "neither Raman nor infrared", "gruneisen_parameter": 2.0, "slope_cm-1_per_GPa": 6.2, "kinetic_energy_and_motion": "Cl 100%"}, {"frequency_cm-1": 85, "symmetry": "A2g", "allowed_in": "neither Raman nor infrared", "gruneisen_parameter": 2.2, "slope_cm-1_per_GPa": 7.7, "kinetic_energy_and_motion": "Cl 100%"}, {"frequency_cm-1": 96, "symmetry": "Eu", "allowed_in": "infrared", "gruneisen_parameter": 0.3, "slope_cm-1_per_GPa": 1.3, "kinetic_energy_and_motion": "Mn 63%, Cl 37%"}, {"frequency_cm-1": 105, "symmetry": "Eg", "allowed_in": "Raman", "gruneisen_parameter": 1.7, "slope_cm-1_per_GPa": 7.1, "kinetic_energy_and_motion": "Cl 76%, Mn 17%"}, {"frequency_cm-1": 108, "symmetry": "A1u", "allowed_in": "neither Raman nor infrared", "gruneisen_parameter": 1.7, "slope_cm-1_per_GPa": 7.2, "kinetic_energy_and_motion": "Cl 100%"}, {"frequency_cm-1": 124, "symmetry": "A2u", "allowed_in": "infrared", "gruneisen_parameter": 0.8, "slope_cm-1_per_GPa": 4.3, "kinetic_energy_and_motion": "Cl 79%, Mn 21%"}, {"frequency_cm-1": 125, "symmetry": "Eu", "allowed_in": "infrared", "gruneisen_parameter": 1.4, "slope_cm-1_per_GPa": 7.0, "kinetic_energy_and_motion": "Cl 88%"}, {"frequency_cm-1": 140, "symmetry": "Eu", "allowed_in": "infrared", "gruneisen_parameter": 1.4, "slope_cm-1_per_GPa": 8.3, "kinetic_energy_and_motion": "Cl 88%"}, {"frequency_cm-1": 142, "symmetry": "Eg", "allowed_in": "Raman", "gruneisen_parameter": 1.3, "slope_cm-1_per_GPa": 7.7, "kinetic_energy_and_motion": "Cl 93%; stretches Mn–Cl"}, {"frequency_cm-1": 152, "symmetry": "A1g", "allowed_in": "Raman", "gruneisen_parameter": 1.0, "slope_cm-1_per_GPa": 6.3, "kinetic_energy_and_motion": "Mn 54%, Cl 45%"}, {"frequency_cm-1": 153, "symmetry": "A2u", "allowed_in": "infrared", "gruneisen_parameter": 0.6, "slope_cm-1_per_GPa": 3.8, "kinetic_energy_and_motion": "Mn 56%, Cl 44%"}, {"frequency_cm-1": 157, "symmetry": "Eg", "allowed_in": "Raman", "gruneisen_parameter": 0.8, "slope_cm-1_per_GPa": 4.8, "kinetic_energy_and_motion": "Cl 65%, Mn 34%"}, {"frequency_cm-1": 161, "symmetry": "Eu", "allowed_in": "infrared", "gruneisen_parameter": 1.0, "slope_cm-1_per_GPa": 6.7, "kinetic_energy_and_motion": "Cl 91%"}, {"frequency_cm-1": 187, "symmetry": "A2u", "allowed_in": "infrared", "gruneisen_parameter": 1.01, "slope_cm-1_per_GPa": 7.7, "kinetic_energy_and_motion": "Cl 59%, Mn 40%; stretches Mn–Cl"}, {"frequency_cm-1": 201, "symmetry": "Eg", "allowed_in": "Raman", "gruneisen_parameter": 0.94, "slope_cm-1_per_GPa": 7.7, "kinetic_energy_and_motion": "Cl 58%, Mn 42%; stretches Mn–Cl"}, {"frequency_cm-1": 216, "symmetry": "Eu", "allowed_in": "infrared", "gruneisen_parameter": 1.19, "slope_cm-1_per_GPa": 10.4, "kinetic_energy_and_motion": "Cl 74%, Mn 26%; stretches Mn–Cl"}, {"frequency_cm-1": 229, "symmetry": "A1g", "allowed_in": "Raman", "gruneisen_parameter": 0.61, "slope_cm-1_per_GPa": 5.6, "kinetic_energy_and_motion": "Cl 68%, Mn 32%; stretches Mn–Cl"}, {"frequency_cm-1": 231, "symmetry": "Eu", "allowed_in": "infrared", "gruneisen_parameter": 1.64, "slope_cm-1_per_GPa": 15.4, "kinetic_energy_and_motion": "Cl 70%, Mn 30%; stretches Mn–Cl"}, {"frequency_cm-1": 256, "symmetry": "A1g", "allowed_in": "Raman", "gruneisen_parameter": 0.76, "slope_cm-1_per_GPa": 7.9, "kinetic_energy_and_motion": "Cl 87%; stretches Mn–Cl"}, {"frequency_cm-1": 263, "symmetry": "A2u", "allowed_in": "infrared", "gruneisen_parameter": 0.82, "slope_cm-1_per_GPa": 8.7, "kinetic_energy_and_motion": "Cl 77%, Mn 23%; stretches Mn–Cl"}, {"frequency_cm-1": 292, "symmetry": "A2u", "allowed_in": "infrared", "gruneisen_parameter": 1.37, "slope_cm-1_per_GPa": 16.2, "kinetic_energy_and_motion": "Cl 79%, Mn 21%; stretches Mn–Cl"}], "bulk_modulus_GPa": 25, "percent_change_of_axes_for_1_percent_of_volume": {"a": 0.37, "c": 0.26}}, "structure": {"cell": {"a": 7.239, "c": 27.267}, "sites": [["Cs", "3a", 0, 0, 0], ["Cs", "6c", 0, 0, 0.2196], ["Mn", "3b", 0, 0, 0.5], ["Mn", "6c", 0, 0, 0.3844], ["Cl", "9e", 0.5, 0, 0], ["Cl", "18h", 0.1596, 0.8404, 0.5571]], "relaxed_in": "r²SCAN+U+rVV10 (U = 1.7 eV on Mn)", "starting_structure": "a measured one from the Crystallography Open Database"}, "ground_state": {"method": "r²SCAN+U+rVV10", "program": "dft", "energy_above_hull_meV_per_atom": 0, "magnetic_order": "antiferromagnetic"}, "notes_on_the_results": {"notes": ["A separate calculation of its harmonic spectrum, by frozen waves, found no imaginary mode at its own wavevectors."]}, "run_times": {"this_property": ["r²SCAN+U+rVV10 relaxation in a fixed cell, 5 runs (30 atoms, 50 k-points, spin-polarised): from 19 s (1 step) to 49 s (4 steps) on 16 vCPUs (AMD EPYC), summing to 3.0 min.", "r²SCAN+U+rVV10 finite-difference Γ-point phonons with their ground state, 3 runs (30 atoms, 16 k-points, spin-polarised): 2.7 to 8.1 min each on 16 vCPUs, summing to 18 min.", "Together these used 5.6 vCPU-hours."]}}